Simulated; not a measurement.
{"formula": "Dy6CoTe2", "space_group": "P-62m", "property": "plasma frequency and Fermi velocity", "method": {"name": "r²SCAN+rVV10", "program": "Our DFT code and BoltzTraP2 26.3.1", "known_error": "In our tests on 28 metals, its plasma frequencies missed the measured ones by 13% in the median and were mostly too high, most of all in the magnets Fe and FeSn, at 1.7 and 2.6 times the measured."}, "notes": ["BoltzTraP2 interpolated the bands from 192 irreducible k-points. The sums over the Fermi surface are at 300 K, without spin–orbit coupling. The plasma frequency is Drude's, unscreened. All electrons are taken to have one mean free path λ, which isn't calculated. Correlations that make electrons heavier are left out.", "These are the figures of the magnetic order that is given, and can change much with that order.", "The remaining notes are on the crystal's structure and ground state.", "Dy is calculated as trivalent, with its 4f electrons held in the core, so their moment and levels are left out. Its PAW file is pslibrary's, regenerated with an added f projector that was set by agreement with VASP.", "The ground state's values with spin–orbit coupling are our DFT code's without it, plus the changes that VASP finds in r²SCAN, since our DFT code can't add it with our PAW files that hold 4f electrons in the core.", "r²SCAN+rVV10 can give a metal moments that are too large, or that the real one lacks, and can choose the wrong order."], "caution": "The crystal's structure or ground state is in some doubt; see the notes after the results.", "structure": {"cell": {"a": 8.263, "c": 3.924}, "sites": [["Dy", "3f", 0.4004, 0, 0], ["Dy", "3g", 0.7653, 0, 0.5], ["Co", "1a", 0, 0, 0], ["Te", "2d", "1/3", "2/3", 0.5]], "relaxed_in": "r²SCAN+rVV10", "starting_structure": "a calculated one from the Materials Project"}, "values": {"plasma_frequency_eV": 2.09, "rms_fermi_velocity_1e5_m_per_s": 2.28, "resistivity_times_mean_free_path_1e-16_ohm_m2": 29.7, "lowest_plasma_frequency_eV": 1.47, "highest_plasma_frequency_eV": 2.97, "resistivity_times_mean_free_path_along_best_axis_1e-16_ohm_m2": 17.3, "resistivity_times_mean_free_path_along_worst_axis_1e-16_ohm_m2": 46.3, "spin_polarisation_of_current_percent": 35}, "ground_state": {"method": "r²SCAN+rVV10", "program": "our DFT code", "energy_above_hull_meV_per_atom": 10, "magnetic_order_without_4f_moments": "ferromagnetic", "kind_of_order_is_decided_in_this_method": false}, "notes_on_the_results": {"notes": ["The plasma frequency is 1.47 eV in the ab plane and 2.97 along c, with a root mean square of 2.09.", "The resistivity times λ is 46.3 × 10⁻¹⁶ Ω m² in the ab plane and 17.3 along c, with a harmonic mean of 29.7.", "The mean plasma frequency is 1.72 eV for the majority spin and 1.19 eV for the minority spin, which add in squares. In these sums the two spins have 0.33 and 0.50 states per eV and atom, with root-mean-square velocities of 2.97 and 1.68 × 10⁵ m/s. With one relaxation time, the current's spin polarisation is 35%, in favour of the majority spin.", "The remaining notes are on the crystal's structure and ground state.", "The magnetic order is undecided, since the lowest states are too close to rank with confidence.", "Spin–orbit coupling takes the ground state's largest spin moment from 0.99 to 0.66 μB, as VASP has it in r²SCAN.", "Its lanthanide's own metal may have a lower magnetic order or stacking than we have counted, which could raise the energy above the hull slightly."]}, "run_times": {"this_property": ["Our DFT code, r²SCAN+rVV10 single point with band energies, 5 runs (9 atoms, 468 k-points, spin-polarised): from 55 s (bands at 49 k-points) to 2.6 min (bands at 320 k-points) on 16 vCPUs, summing to 7.6 min.", "BoltzTraP2, band interpolation and Boltzmann transport, 3 runs (9 atoms, 16 bands): from 4 s (49 irreducible k-points) to 4 s (192 irreducible k-points) on 4 vCPUs (AMD EPYC), summing to 12 s.", "Together these used 2.0 vCPU-hours."]}}